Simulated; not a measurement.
{"formula": "CuCo4InSe8", "space_group": "F-43m", "property": "lattice thermal conductivity", "of": {"temperature_K": 600}, "method": {"name": "the phonons' Boltzmann equation with three-phonon, four-phonon and isotope scattering, and wave-like tunnelling between branches, on forces from r²SCAN", "program": "The DFT code, phono3py 4.13 and FourPhonon 1.3, with our own scripts for the force constants", "known_error": "In our test of r²SCAN near 300 K on 44 crystals that are bonded in three dimensions, it lay typically 13% above single crystals' measured values and 50% above polycrystals', and one in ten was off by a factor of 2."}, "notes": ["The crystal is taken as perfectly ordered, and any mixing of its elements on one kind of site, as in a solid solution, would usually lower the conductivity, and greatly if their masses differ widely.", "The conductivity is a mean over directions, for the perfect lattice as it is at 0 K, whether or not that survives to this temperature.", "The force constants were fitted to the forces in 56 randomly displaced supercells, with Born charges found by perturbation theory with r²SCAN.", "The strongest bonds set the cubic forces' share, which says little of a loosely held atom.", "The carriers' medians are weighted by the heat that each mode carries, and that of the free path needn't be the product of the other two. These medians follow whichever modes still carry the heat, so more scattering can raise them.", "Branches are counted from the lowest at each wavevector.", "The phonons' mesh has 729 wavevectors, and a listed mode's share of the heat is that of all its equivalent wavevectors together. The modes nearest Γ also stand for the longer waves that the mesh misses, so their shares, and those of the lowest frequencies, depend on the mesh.", "Tunnelling between branches is in the conductivity, and is left out of the shares of the heat and of the medians.", "An element's sites are numbered in the order in which the structure lists them.", "Wavevectors q are in the reciprocal axes of the conventional cell.", "The remaining notes are on the crystal's structure and ground state.", "r²SCAN puts Cu's and Ag's filled d levels too high, so such a compound's gap is typically 0.6 to 1.1 eV too narrow, and can close."], "structure": {"cell": {"a": 10.216}, "sites": [["Cu", "4a", 0, 0, 0], ["Co", "16e", 0.6277, 0.6277, 0.6277], ["In", "4c", 0.25, 0.25, 0.25], ["Se", "16e", 0.3935, 0.3935, 0.3935], ["Se", "16e", 0.8612, 0.8612, 0.8612]], "relaxed_in": "r²SCAN", "starting_structure": "a calculated one, made by putting other elements into a structure from the Materials Project or the Crystallography Open Database and relaxing it with the learned potential PET-OMat"}, "values": {"conductivity_W_per_m_K": 3.7, "isotopically_pure_conductivity_W_per_m_K": 3.7, "conductivity_in_100_nm_grains_W_per_m_K": 2.4, "frequency_below_which_heat_is_carried_in_100_nm_grains_cm-1": {"50%": 56, "90%": 127}, "percent_of_heat_by_the_lowest_three_branches_in_100_nm_grains": 81, "lattice_thermal_diffusivity_mm2_per_s": 1.7, "isochoric_heat_capacity_MJ_per_m3_K": 2.13, "heat_carriers": {"median_free_path_nm": 41, "median_speed_km_per_s": 2.4, "median_lifetime_ps": 16, "percent_of_heat_capacity_that_carries_half_the_heat": 0.83}, "frequency_below_which_heat_is_carried_cm-1": {"50%": 45, "90%": 110}, "percent_of_heat_by_frequency_cm-1": {"0 to 20": 10, "20 to 40": 32, "40 to 60": 32, "60 to 80": 11, "80 to 100": 3, "100 to 120": 3, "120 to 140": 3, "over 140": 5}, "percent_of_heat_by_branch": {"1": 34, "2": 33, "3": 21, "4": 1, "5": 2, "6": 0, "7 to 42": 10}, "modes_that_carry_the_most_heat": [{"branch": 3, "at": "q = (1/9, 1/9, 1/9)", "equivalent_wavevectors": 8, "frequency_cm-1": 31, "speed_km_per_s": 4.9, "lifetime_ps": 25, "percent_of_heat": 5.4}, {"branch": 1, "at": "q = (1/9, 1/9, 1/9)", "equivalent_wavevectors": 8, "frequency_cm-1": 15, "speed_km_per_s": 2.4, "lifetime_ps": 100, "percent_of_heat": 5.2}, {"branch": 2, "at": "q = (1/9, 1/9, 1/9)", "equivalent_wavevectors": 8, "frequency_cm-1": 15, "speed_km_per_s": 2.4, "lifetime_ps": 100, "percent_of_heat": 5.2}, {"branch": 3, "at": "q = (1/3, 1/9, 1/9)", "equivalent_wavevectors": 24, "frequency_cm-1": 56, "speed_km_per_s": 4.4, "lifetime_ps": 11, "percent_of_heat": 3.9}, {"branch": 3, "at": "q = (2/9, 0, 0)", "equivalent_wavevectors": 6, "frequency_cm-1": 33, "speed_km_per_s": 4.5, "lifetime_ps": 28, "percent_of_heat": 3.5}, {"branch": 1, "at": "q = (1/3, 1/9, 1/9)", "equivalent_wavevectors": 24, "frequency_cm-1": 31, "speed_km_per_s": 2.6, "lifetime_ps": 24, "percent_of_heat": 3.3}, {"branch": 2, "at": "q = (1/3, 1/9, 1/9)", "equivalent_wavevectors": 24, "frequency_cm-1": 32, "speed_km_per_s": 2.5, "lifetime_ps": 24, "percent_of_heat": 2.9}, {"branch": 3, "at": "q = (2/9, 2/9, 0)", "equivalent_wavevectors": 12, "frequency_cm-1": 49, "speed_km_per_s": 4.5, "lifetime_ps": 13, "percent_of_heat": 2.7}], "heat_capacity_weighted_anharmonic_linewidth_percent_of_frequency": 2.2, "cubic_forces_at_classical_thermal_displacements_percent_of_harmonic": 21, "four_phonon_percent_of_heat_carrying_phonons_scattering": 9, "tunnelling_percent_of_conductivity": 6}, "ground_state": {"method": "r²SCAN", "program": "dft", "energy_above_hull_meV_per_atom": 29, "magnetic_order": "none"}, "notes_on_the_results": {"notes": ["The conductivity would be 10% higher without four-phonon scattering, and 1% lower in the relaxation-time approximation.", "Our own correction for the longest sound waves, which phono3py's mesh samples poorly, gives 12% of the conductivity.", "The grains' walls are taken to scatter every phonon. The conductivity in grains includes 0.22 W/(m K) of tunnelling, which was calculated again with the walls' scattering added to the modes' widths.", "Tunnelling isn't calculated again for the mean values without four-phonon scattering and with one isotope of each element, but is held at 0.23 W/(m K).", "By the fitted force constants, the lowest optical mode at Γ is 93 cm⁻¹, with 48% of its kinetic energy on In, 30% on Se (17% on Se1 and 13% on Se2) and 20% on Cu; and the lowest mode of the waves that double the cell, at L, is 53 cm⁻¹, moving the atoms mostly across the wavevector, with 60% of its kinetic energy on Se (35% on Se1 and 25% on Se2), 20% on Co and 17% on In. A mode can be low because its atoms are heavy, so these shares needn't show which atom is held most loosely.", "A separate calculation of its harmonic spectrum, by frozen waves, found no imaginary mode at its own wavevectors."]}, "run_times": {"this_property": ["Drawing of randomly displaced supercells: 1 s on 4 vCPUs (Intel Xeon).", "r²SCAN single point, 35 runs: from 80 s to 13 min (both of those: 56 atoms, 16 k-points) on 4 vCPUs, summing to 2.6 h.", "r²SCAN single point, 3 runs: from 4 s (56 atoms, 16 k-points) to 5 s (70 atoms, 36 k-points) on one H100 GPU, summing to 14 s.", "r²SCAN single point, 22 runs: from 33 s (42 atoms, 24 k-points) to 4.0 min (70 atoms, 24 k-points) on 16 vCPUs, summing to 28 min.", "r²SCAN DFPT permittivity and Born charges with their ground state (14 atoms, 5×5×5 k-mesh, further k-points of its own for the field's response): 77 s on 4 vCPUs (Intel Xeon 6975P-C).", "phono3py and FourPhonon, phonon Boltzmann transport with three-phonon scattering and randomly sampled four-phonon processes, after a fit of force constants to given forces (14 atoms, 729 three-phonon q-points): 1.9 min on 16 vCPUs (AMD EPYC).", "Together these used 19 vCPU-hours and 14 s of an H100."]}}